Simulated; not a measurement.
{"formula": "Sr3P6O6N8", "space_group": "P-3", "property": "point defect", "of": {"defect": "interstitial N"}, "method": {"name": "HSE06 supercell at one k-point, with the atoms held where r²SCAN left them after a search in PBEsol, and corrected for its size", "program": "VASP 6.6.1, with our DFT code for the band gap and the permittivities, and pydefect 0.10.1 for the correction"}, "notes": ["Charges from +3 to −3 were calculated, in a supercell of 69 atoms whose images lie 9.5 Å apart. There, at one mean-value k-point, away from Γ, VASP relaxed 34 defect structures with PBEsol, and then, with r²SCAN, the best at each charge that the defect held. A relaxation stops, often at its first step in the second functional, once it is predicted to gain under 4 meV more in the first or 8 meV in the second, and that gain is counted. One that runs out of steps may have up to 50 meV left. The size correction (after Kumagai and Oba) uses a static permittivity of 9.9 to 12.9 by axis.", "Each charge's spin was chosen at a k-point that splits degenerate levels, and in PBEsol unless another came close there, so a higher one may be the true one. Only its likeliest places were calculated, so a lower one may have been missed. Only the nearest neighbours are listed, so longer bonds may be left out.", "The remaining notes are on the crystal's structure and ground state.", "The gap in r²SCAN is typically 20 to 30% too narrow, by our tests."], "caution": "Some of these results are doubtful; see the notes after them.", "values": {"host_band_gap_eV": 6.01, "stable_charges": [3, 2, 1, -1, -3], "further_charges_may_be_stable": true, "transition_levels": [{"charges": "+3/+2", "above_valence_band_eV": 0.42, "below_conduction_band_eV": 5.59}, {"charges": "+2/+1", "above_valence_band_eV": 1.19, "below_conduction_band_eV": 4.82}, {"charges": "+1/-1", "above_valence_band_eV": 1.76, "below_conduction_band_eV": 4.25}, {"charges": "-1/-3", "above_valence_band_eV": 2.31, "below_conduction_band_eV": 3.7}]}, "structure": {"cell": {"a": 7.312, "c": 6.031}, "sites": [["Sr", "1a", 0, 0, 0], ["Sr", "2d", "1/3", "2/3", 0.1158], ["P", "6g", 0.176, 0.3982, 0.6104], ["O", "6g", 0.0739, 0.3641, 0.8387], ["N", "2d", "1/3", "2/3", 0.58], ["N", "6g", 0.0275, 0.3302, 0.3942]], "relaxed_in": "r²SCAN", "starting_structure": "a measured one from the Crystallography Open Database"}, "ground_state": {"method": "r²SCAN", "program": "our DFT code", "energy_above_hull_meV_per_atom": 0, "magnetic_order": "none"}, "notes_on_the_results": {"notes": ["VASP then ran HSE06 on seven of the defect's structures and on the perfect cell, with the atoms held. Those are the states that were stable in r²SCAN or might become so, and the hybrid hasn't tested any other charge. The valence-band top is the perfect cell's highest level, moved by r²SCAN's step from its k-point to the true top, and the gap of 6.0 eV is HSE06's by our DFT code.", "As the Fermi level rises through the gap, the defect's charge goes from +3 to +2, then +1, then −1, then −3. (+3/+2) lies 0.42 eV above the valence-band top and 5.59 eV below the conduction-band bottom. (+2/+1) lies 1.19 eV above the valence-band top and 4.82 eV below the conduction-band bottom. (+1/−1) lies 1.76 eV above the valence-band top and 4.25 eV below the conduction-band bottom. It takes more than one electron at once (negative U), and there the charge 0 lies 0.19 eV higher. (−1/−3) lies 2.31 eV above the valence-band top and 3.70 eV below the conduction-band bottom. It takes more than one electron at once (negative U), and there the charge −2 lies 1.25 eV higher.", "Counting from the valence-band top, the study from r²SCAN's energies, in the same gap, has (+3/+2) at 0.55 eV; (+2/+1) at 1.18 eV; (+1/−1) at 1.78 eV; (−1/−3) at 2.18 eV.", "At a charge of −3, it has 3 P at 1.68 to 2.05 Å and 1 Sr at 2.55 Å, and 2 P atoms have moved 0.9 Å towards it. At a charge of −1, it has 1 N at 1.46 Å and 1 P at 1.59 Å, and one O atom has moved 1.2 Å away from it. At a charge of +1, it has 1 N at 1.24 Å. At a charge of +2, with one unpaired electron and 65% of the atoms' spin on one N, it has 1 N at 1.18 Å, and one P atom has moved 1.0 Å away from it. At a charge of +3, it has 1 N at 1.13 Å, and one P atom has moved 1.0 Å away from it.", "At a charge of +3, HSE06 leaves a force of 3.1 eV/Å, net of any in the perfect cell, on an atom, so that state might gain up to some tenths of an eV by relaxing.", "The search stops at a charge of +3, though the defect has more electrons to lose. So a level may be missing where the Fermi level is low. Not every starting structure settled in the search for a distortion that traps a hole at a charge of −3, so a lower state at a charge of −2 may have been missed.", "HSE06 often makes so wide a gap too narrow, by a few tenths of an eV or, in the widest, by over 2 eV, so levels may lie further from one edge or both than is given, and one just inside the true gap may be missed."], "on_the_method": {"known_error": "This sort of defect wasn't checked systematically, but donors' levels deeper than 0.1 eV were 0.3 eV from measured ones on average, and anion vacancies' 0.5 eV."}}, "run_times": {"this_property": ["Our DFT code, r²SCAN single point (23 atoms, 4×4×4 k-mesh): 12 s on 4 vCPUs (AMD EPYC).", "Our DFT code, HSE06 single point with band energies (23 atoms, 3×3×3 k-mesh, bands at 2 k-points): 49 s on 16 vCPUs (AMD EPYC).", "Our DFT code, r²SCAN single point with band energies (23 atoms, 80 k-points, bands at 4 k-points): 10 s on 4 vCPUs (AMD EPYC).", "Our DFT code, r²SCAN DFPT Γ-point phonons, permittivity and Born charges with their ground state (23 atoms, 4×4×4 k-mesh, further k-points of its own for the field's response): 53 s on 16 vCPUs (AMD EPYC).", "pydefect, finite-size charge corrections, 53 runs: 2 to 4 s each on 4 vCPUs, summing to 2.3 min.", "Its runs, timed or not, include those on the perfect crystal, and the semilocal search for the defect's structures."]}}